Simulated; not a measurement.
{"subject": "A step of wet etching: the Si–O bond of Si(OH)₃–OC₂H₅, attacked in water by HF₂⁻, with 3 further water molecules", "context": "The cluster is a free molecule that stands for one site of deposited SiO₂, with no lattice to hold it. The etchant is met in buffered and dilute HF. Clusters and etchants are crossed systematically, so this needn't be a workable etch, and one step's rate isn't a film's etch rate.", "cluster_smiles": "CC[O:2][Si:1](O)(O)O", "etchant_smiles": "[F-:3].F", "numbered_atoms": "1 is the centre, 2 leaves it, and 3 or an atom like it attacks. Protons on N, O, S and halogens are free to move, so the names are of the starting forms.", "total_charge": -1, "method": {"search": "A learned potential (OrbMol-v2), with a correction for the solvent that we fitted to DFT, searched at random for the complexes, intermediates and saddles, with protons passing directly or by way of the other molecules. It kept only paths on which the named etchant breaks the named bond, though a water may bind the centre too, and which leave the cluster's other bonds whole. So an attack by another of the molecules, on another bond or on a capping group may be faster. Most of that search ran on a quicker network that we taught to copy the potential, which then refined the lowest. All structures are closed shells, so no path by way of radicals, or of the solid's own electrons and holes, was searched.", "structures_and_vibrations": "B3LYP-D4 in PySCF, in a C-PCM continuum of water with SMD's radii (but at least 2 Å for metals), then converged the lowest candidates, followed each saddle downhill to both its ends by relaxations in short steps, and gave the vibrations, by differences of its forces. Its basis is def2-SVP on H to F, and def2-TZVP on heavier atoms without the main groups' f functions, with diffuse functions on N, chalcogens and halogens. Every structure, vibration and energy here is from DFT or beyond. ", "energies": "Final energies are single points by PySCF, in the def2-TZVPD basis with density fitting, in SMD's continuum of water at 25 °C, with SMD18's radii for Br and I and at least 2 Å for each metal. Elements past Kr have def2's scalar-relativistic core potentials, and there is no other relativity, no spin–orbit coupling and no counterpoise correction. The second continuum is C-PCM, with 1.2 times the van der Waals radii (1.32 Å for H, and at least 2.4 Å for metals) and no surface tensions. The values in a vacuum are on the same structures. There most ions with two or more negative charges don't bind their last electrons, which only the basis holds in. CCSD(T) is a composite estimate of its basis limit in a vacuum, with ωB97M-V's solvation energy added: Hartree–Fock in quadruple zeta, MP2's correlation extrapolated from triple and quadruple zeta (both by PySCF), and Psi4's DLPNO-CCSD(T) less its local MP2 in triple zeta, with its normal cut-offs, but for a tight one on pairs and looser ones on triples. The bases are jun-cc-pV(n+d)Z for H, B to F and Al to Cl, cc-pwCVnZ for the d block, and aug-cc-pwCVnZ less its highest diffuse shell for the heavier p block, with core potentials from Cu on. The d block's outer cores and the heavier p block's d shells are correlated, and other cores are frozen. On 14 small reactions of ours, the local approximation was 0.014 eV (0.6% of their mean size) from canonical CCSD(T) on average, and at most 0.04 eV (3%), and bound every complex a little too weakly.", "charges_and_bond_orders": "Charges, Wiberg's bond orders (both in intrinsic atomic orbitals) and frontier levels are ωB97M-V's in SMD. Atoms are numbered by their lines in that point's own structure, and angles are in degrees.", "free_energies": "A free energy adds to each method's energy the zero-point and thermal terms of a rigid rotor and harmonic oscillator, with Grimme's free-rotor entropy for soft modes, at 1 mol/L. Each state is the lowest arrangement that was found for it, with no symmetry number or entropy of conformers, so values are for one bond. Changes of conformer and of hydrogen bonds, the moves of protons away from an intermediate's centre or within the reactants' and products' complexes, and a metal's uptake of water are all taken to be fast.", "barriers_and_rates": "The barrier is the largest rise in free energy along the path, from the separate reactants, their complex, or any intermediate that is reached before that rise's top. B3LYP-D4, with estimated thermal terms, judges which minima off the path are so reached. But where such a minimum seemed deep enough to raise the barrier, and its way in lay within about 30 kJ/mol of that top, ωB97M-V at 25 °C settles it for all methods. Every method's barrier is along the path that is lowest by ωB97M-V, which needn't be its own lowest. Rates are Eyring's, with no tunnelling or recrossing. The continuum is that of pure water at 25 °C at every temperature, which is a rough stand-in for a hot or concentrated bath, and its own entropy is counted in the energy. Bringing molecules together costs a gas's entropy here, so a barrier from the separate reactants probably grows too fast with temperature, by roughly 15 kJ/mol in 100 K, and these rates give no reliable activation energy."}, "known_errors": "These calculations missed their check against measurements, in every method. On 31 measured rates of molecules in water, ωB97M-V's barriers are 13 kJ/mol (17%) off on average, which is over a hundredfold in rate. It orders 49 of 53 clearly different pairs of molecules' rates rightly, but its differences are about as far off as the measured ones are large. Against 19 etch rates of Si, Ge and their compounds, each taken as one site's barrier, it's 27 kJ/mol (30%) off, and orders only 16 of 21 clear pairs rightly, so it doesn't predict selectivities. Its 22 activation energies are 30 kJ/mol (51%) too low on average. No molecule tested an oxidation, fluoride's attack on Si, or any bond of Si or Ge but Si–O, and nothing tested HfO₂, ZrO₂, a low-k film or any III–V compound but AlN. For Si–O bonds, ωB97M-V's barriers are 13 kJ/mol (19%) too high on average for four methylsiloxanes with H₃O⁺ and OH⁻, but 30 (30%) too low against six etch rates of silica. In our own tests, three new searches in place of the one, with an earlier and less thorough way of following them up, moved 102 barriers by 4 kJ/mol (6%) on average, 13 of them by over 10, and by at most 26. Converging and vibrating the structures again in a triple-zeta basis on every atom moved 21 smaller cases' barriers by 1.2 kJ/mol (1.4%) on average, and by at most 4. The forces leave out the grid's response. Adding it, on a finer grid, moved 34 structures' free energies by 0.3 kJ/mol on average (0.4% of a typical barrier), and by at most 3.", "separate_reactants": {"about": "The zero of every level is the cluster alone at 1 mol/L, and the etchant together with its waters at 1 mol/L, each in the continuum. The etchant's waters are arranged as in a further search, for forms with fewer hydrogen bonds, whose softer vibrations lower the free energy. ", "cluster": {"centre": "Si4", "centre's_charge": 1.95, "centre's_neighbours": [{"atoms": "Si4–O3", "group": "O(C), which leaves", "length_ang": 1.627, "bond_order": 0.74, "charge": -0.77, "hydrogen_bonds_accepted": 0}, {"atoms": "Si4–O5", "group": "OH", "length_ang": 1.637, "bond_order": 0.75, "charge": -0.91, "hydrogen_bonds_accepted": 0, "angle_from_the_leaving_atom": 102}, {"atoms": "Si4–O6", "group": "OH", "length_ang": 1.637, "bond_order": 0.75, "charge": -0.91, "hydrogen_bonds_accepted": 0, "angle_from_the_leaving_atom": 114}, {"atoms": "Si4–O7", "group": "OH", "length_ang": 1.637, "bond_order": 0.75, "charge": -0.92, "hydrogen_bonds_accepted": 0, "angle_from_the_leaving_atom": 114}], "highest_filled_eV": -10.734, "lowest_empty_eV": 0.693, "imaginary_modes_counted_as_real_per_cm": ["8i"]}, "etchant_with_its_waters": {"molecules": "HF₂⁻ + 3 H₂O", "highest_filled_eV": -11.33, "imaginary_modes_counted_as_real_per_cm": ["52i"]}}, "mechanism": "associative: the centre takes a new group, and the bond breaks afterwards", "lowest_path_found": [{"point": "the reactants' complex", "molecules": "SiC₂H₈O₄ + HF₂⁻ + 3 H₂O", "free_energy_at_25_C_kJ_per_mol": {"ωB97M-V": 19.5, "PBE0-D3(BJ)": 12.3, "r²SCAN-D4": 7.2, "LC-ωPBE-D3(BJ)": 24.3, "ωB97M-V in C-PCM": 12.4}, "energy_without_thermal_terms_by_ωB97M-V_kJ_per_mol": -62.8, "centre": "Si4", "centre's_charge": 1.93, "centre's_neighbours": [{"atoms": "Si4–O3", "group": "O(C), which leaves", "length_ang": 1.649, "bond_order": 0.69, "charge": -0.75, "hydrogen_bonds_accepted": 1}, {"atoms": "Si4–O5", "group": "OH", "length_ang": 1.627, "bond_order": 0.77, "charge": -0.95, "hydrogen_bonds_accepted": 0, "angle_from_the_leaving_atom": 111}, {"atoms": "Si4–O6", "group": "OH", "length_ang": 1.624, "bond_order": 0.79, "charge": -0.94, "hydrogen_bonds_accepted": 0, "angle_from_the_leaving_atom": 107}, {"atoms": "Si4–O7", "group": "OH", "length_ang": 1.64, "bond_order": 0.74, "charge": -0.92, "hydrogen_bonds_accepted": 0, "angle_from_the_leaving_atom": 112}]}, {"point": "saddle 1", "what": "Between the two ends of its descents, Si4–F9 forms and H21 moves from F9 to F8.", "unstable_mode_per_cm": "137i", "that_mode_mostly_changes": ["Si4–F9"], "free_energy_at_25_C_kJ_per_mol": {"ωB97M-V": 54.2, "PBE0-D3(BJ)": 59.0, "r²SCAN-D4": 51.6, "LC-ωPBE-D3(BJ)": 63.8, "ωB97M-V in C-PCM": 49.3}, "energy_without_thermal_terms_by_ωB97M-V_kJ_per_mol": -28.4, "centre": "Si4", "centre's_charge": 1.9, "centre's_neighbours": [{"atoms": "Si4–O3", "group": "O(C), which leaves", "length_ang": 1.678, "bond_order": 0.63, "charge": -0.75, "hydrogen_bonds_accepted": 1}, {"atoms": "Si4–O5", "group": "OH", "length_ang": 1.652, "bond_order": 0.74, "charge": -0.92, "hydrogen_bonds_accepted": 0, "angle_from_the_leaving_atom": 99}, {"atoms": "Si4–O6", "group": "OH", "length_ang": 1.662, "bond_order": 0.7, "charge": -0.89, "hydrogen_bonds_accepted": 1, "angle_from_the_leaving_atom": 98}, {"atoms": "Si4–O7", "group": "OH", "length_ang": 1.661, "bond_order": 0.71, "charge": -0.88, "hydrogen_bonds_accepted": 1, "angle_from_the_leaving_atom": 96}, {"atoms": "Si4–F9", "group": "F", "length_ang": 2.136, "bond_order": 0.24, "charge": -0.64, "hydrogen_bonds_accepted": 1, "angle_from_the_leaving_atom": 178}], "other_changing_bonds": [{"atoms": "F8–H21", "length_ang": 1.001, "bond_order": 0.57}, {"atoms": "F9–H21", "length_ang": 1.368, "bond_order": 0.24}]}, {"point": "intermediate 1", "what": "an adduct", "molecules": "SiC₂H₈O₄F⁻ + HF + 3 H₂O", "free_energy_at_25_C_kJ_per_mol": {"ωB97M-V": 41.6, "PBE0-D3(BJ)": 42.6, "r²SCAN-D4": 32.1, "LC-ωPBE-D3(BJ)": 48.3, "ωB97M-V in C-PCM": 35.9}, "energy_without_thermal_terms_by_ωB97M-V_kJ_per_mol": -46.8, "centre": "Si4", "centre's_charge": 1.9, "centre's_neighbours": [{"atoms": "Si4–O3", "group": "O(C), which leaves", "length_ang": 1.74, "bond_order": 0.54, "charge": -0.74, "hydrogen_bonds_accepted": 1}, {"atoms": "Si4–O5", "group": "OH", "length_ang": 1.696, "bond_order": 0.65, "charge": -0.89, "hydrogen_bonds_accepted": 1, "angle_from_the_leaving_atom": 92}, {"atoms": "Si4–O6", "group": "OH", "length_ang": 1.68, "bond_order": 0.7, "charge": -0.92, "hydrogen_bonds_accepted": 0, "angle_from_the_leaving_atom": 92}, {"atoms": "Si4–O7", "group": "OH", "length_ang": 1.685, "bond_order": 0.67, "charge": -0.89, "hydrogen_bonds_accepted": 1, "angle_from_the_leaving_atom": 89}, {"atoms": "Si4–F8", "group": "F", "length_ang": 1.765, "bond_order": 0.47, "charge": -0.67, "hydrogen_bonds_accepted": 0, "angle_from_the_leaving_atom": 177}]}, {"point": "saddle 2", "what": "Between the two ends of its descents, H21 moves from F9 to O10 and H23 moves from O10 to O3.", "unstable_mode_per_cm": "579i", "that_mode_mostly_changes": ["O10–H23", "O3–H23"], "free_energy_at_25_C_kJ_per_mol": {"ωB97M-V": 56.7, "PBE0-D3(BJ)": 54.8, "r²SCAN-D4": 40.7, "LC-ωPBE-D3(BJ)": 61.4, "ωB97M-V in C-PCM": 53.0}, "energy_without_thermal_terms_by_ωB97M-V_kJ_per_mol": -35.9, "centre": "Si4", "centre's_charge": 1.9, "centre's_neighbours": [{"atoms": "Si4–O3", "group": "OH(C), which leaves", "length_ang": 1.805, "bond_order": 0.47, "charge": -0.64, "hydrogen_bonds_accepted": 0}, {"atoms": "Si4–O5", "group": "OH", "length_ang": 1.68, "bond_order": 0.68, "charge": -0.89, "hydrogen_bonds_accepted": 1, "angle_from_the_leaving_atom": 90}, {"atoms": "Si4–O6", "group": "OH", "length_ang": 1.681, "bond_order": 0.68, "charge": -0.9, "hydrogen_bonds_accepted": 1, "angle_from_the_leaving_atom": 87}, {"atoms": "Si4–O7", "group": "OH", "length_ang": 1.667, "bond_order": 0.72, "charge": -0.92, "hydrogen_bonds_accepted": 0, "angle_from_the_leaving_atom": 89}, {"atoms": "Si4–F8", "group": "F", "length_ang": 1.739, "bond_order": 0.49, "charge": -0.66, "hydrogen_bonds_accepted": 0, "angle_from_the_leaving_atom": 178}], "other_changing_bonds": [{"atoms": "O3–H23", "length_ang": 1.181, "bond_order": 0.43}, {"atoms": "F9–H21", "length_ang": 1.383, "bond_order": 0.23}, {"atoms": "O10–H21", "length_ang": 1.052, "bond_order": 0.61}, {"atoms": "O10–H23", "length_ang": 1.234, "bond_order": 0.4}]}, {"point": "intermediate 2", "what": "an adduct", "molecules": "SiC₂H₉O₄F + F⁻ + 3 H₂O", "free_energy_at_25_C_kJ_per_mol": {"ωB97M-V": 35.8, "PBE0-D3(BJ)": 39.2, "r²SCAN-D4": 27.6, "LC-ωPBE-D3(BJ)": 43.5, "ωB97M-V in C-PCM": 32.3}, "energy_without_thermal_terms_by_ωB97M-V_kJ_per_mol": -57.9, "centre": "Si4", "centre's_charge": 1.92, "centre's_neighbours": [{"atoms": "Si4–O3", "group": "OH(C), which leaves", "length_ang": 1.873, "bond_order": 0.4, "charge": -0.59, "hydrogen_bonds_accepted": 0}, {"atoms": "Si4–O5", "group": "OH", "length_ang": 1.667, "bond_order": 0.7, "charge": -0.9, "hydrogen_bonds_accepted": 1, "angle_from_the_leaving_atom": 89}, {"atoms": "Si4–O6", "group": "OH", "length_ang": 1.666, "bond_order": 0.72, "charge": -0.92, "hydrogen_bonds_accepted": 0, "angle_from_the_leaving_atom": 87}, {"atoms": "Si4–O7", "group": "OH", "length_ang": 1.675, "bond_order": 0.68, "charge": -0.89, "hydrogen_bonds_accepted": 1, "angle_from_the_leaving_atom": 88}, {"atoms": "Si4–F8", "group": "F", "length_ang": 1.703, "bond_order": 0.51, "charge": -0.65, "hydrogen_bonds_accepted": 0, "angle_from_the_leaving_atom": 179}]}, {"point": "saddle 3", "what": "Between the two ends of its descents, Si4–O3 breaks.", "unstable_mode_per_cm": "125i", "that_mode_mostly_changes": ["O3–Si4"], "free_energy_at_25_C_kJ_per_mol": {"ωB97M-V": 29.0, "PBE0-D3(BJ)": 33.5, "r²SCAN-D4": 23.8, "LC-ωPBE-D3(BJ)": 39.2, "ωB97M-V in C-PCM": 27.5}, "energy_without_thermal_terms_by_ωB97M-V_kJ_per_mol": -50.1, "note": "By ωB97M-V, with the thermal terms, it lies under a neighbouring minimum, and so is no barrier from that side.", "centre": "Si4", "centre's_charge": 1.94, "centre's_neighbours": [{"atoms": "Si4–O3", "group": "OH(C), which leaves", "length_ang": 2.249, "bond_order": 0.21, "charge": -0.59, "hydrogen_bonds_accepted": 0}, {"atoms": "Si4–O5", "group": "OH", "length_ang": 1.636, "bond_order": 0.76, "charge": -0.94, "hydrogen_bonds_accepted": 0, "angle_from_the_leaving_atom": 83}, {"atoms": "Si4–O6", "group": "OH", "length_ang": 1.657, "bond_order": 0.71, "charge": -0.92, "hydrogen_bonds_accepted": 0, "angle_from_the_leaving_atom": 80}, {"atoms": "Si4–O7", "group": "OH", "length_ang": 1.633, "bond_order": 0.76, "charge": -0.94, "hydrogen_bonds_accepted": 0, "angle_from_the_leaving_atom": 87}, {"atoms": "Si4–F8", "group": "F", "length_ang": 1.66, "bond_order": 0.55, "charge": -0.63, "hydrogen_bonds_accepted": 0, "angle_from_the_leaving_atom": 176}], "other_imaginary_modes_counted_as_real_per_cm": ["34i", "9i"]}, {"point": "the products' complex", "molecules": "SiH₃O₃F + C₂H₆O + F⁻ + 3 H₂O", "free_energy_at_25_C_kJ_per_mol": {"ωB97M-V": 6.9, "PBE0-D3(BJ)": -2.2, "r²SCAN-D4": -8.7, "LC-ωPBE-D3(BJ)": 13.5, "ωB97M-V in C-PCM": 0.0}, "energy_without_thermal_terms_by_ωB97M-V_kJ_per_mol": -81.0, "centre": "Si4", "centre's_charge": 1.98, "centre's_neighbours": [{"atoms": "Si4–O3", "group": "OH(C), which leaves", "length_ang": 3.63, "bond_order": 0, "charge": -0.59, "hydrogen_bonds_accepted": 2}, {"atoms": "Si4–O5", "group": "OH", "length_ang": 1.626, "bond_order": 0.77, "charge": -0.95, "hydrogen_bonds_accepted": 0}, {"atoms": "Si4–O6", "group": "OH", "length_ang": 1.618, "bond_order": 0.79, "charge": -0.97, "hydrogen_bonds_accepted": 0}, {"atoms": "Si4–O7", "group": "OH", "length_ang": 1.627, "bond_order": 0.77, "charge": -0.96, "hydrogen_bonds_accepted": 0}, {"atoms": "Si4–F8", "group": "F", "length_ang": 1.612, "bond_order": 0.61, "charge": -0.6, "hydrogen_bonds_accepted": 0}]}], "barrier": {"at_25_C_kJ_per_mol": {"ωB97M-V": 56.7, "PBE0-D3(BJ)": 59.0, "r²SCAN-D4": 51.6, "LC-ωPBE-D3(BJ)": 63.8, "ωB97M-V in C-PCM": 53.0}, "range_over_the_methods_kJ_per_mol": 12.2, "that_range_as_percent_of_ωB97M-V's_barrier": 22, "by_ωB97M-V_it_runs": "from the separate reactants to saddle 2", "its_parts_by_ωB97M-V_kJ_per_mol": {"energy_in_a_vacuum": -94.6, "the_continuum": 58.8, "zero_point_energy": 18.9, "thermal_enthalpy": -13.2, "minus_T_times_entropy": 86.9}, "the_same_rise_by_the_structures'_B3LYP-D4_kJ_per_mol": 63.1}, "rates": [{"celsius": 25, "barrier_by_ωB97M-V_kJ_per_mol": 56.7, "log10_of_the_rate_per_second_with_1_mol_per_L_of_etchant": {"ωB97M-V": 2.9, "PBE0-D3(BJ)": 2.5, "r²SCAN-D4": 3.8, "LC-ωPBE-D3(BJ)": 1.6, "ωB97M-V in C-PCM": 3.5}, "log10_of_the_dilute_rate_constant_from_the_separate_reactants_by_ωB97M-V_L_per_mol_s": 2.9}, {"celsius": 80, "barrier_by_ωB97M-V_kJ_per_mol": 71.5, "log10_of_the_rate_per_second_with_1_mol_per_L_of_etchant": {"ωB97M-V": 2.3, "PBE0-D3(BJ)": 2.3, "r²SCAN-D4": 3.4, "LC-ωPBE-D3(BJ)": 1.6, "ωB97M-V in C-PCM": 2.8}}], "another_path": {"mechanism": "associative: the centre takes a new group, and the bond breaks afterwards", "points": ["the reactants' complex", "saddle 1", "intermediate 1", {"point": "saddle 4", "what": "Between the two ends of its descents, Si4–O3 breaks, H21 moves from F9 to O10 and H22 moves from O10 to O3.", "unstable_mode_per_cm": "622i", "that_mode_mostly_changes": ["O3–H22", "O10–H22"], "free_energy_at_25_C_kJ_per_mol": {"ωB97M-V": 56.9, "PBE0-D3(BJ)": 53.5, "r²SCAN-D4": 39.6, "LC-ωPBE-D3(BJ)": 59.9, "ωB97M-V in C-PCM": 55.9}, "energy_without_thermal_terms_by_ωB97M-V_kJ_per_mol": -27.4, "centre": "Si4", "centre's_charge": 1.91, "centre's_neighbours": [{"atoms": "Si4–O3", "group": "O(C), which leaves", "length_ang": 1.87, "bond_order": 0.44, "charge": -0.67, "hydrogen_bonds_accepted": 1}, {"atoms": "Si4–O5", "group": "OH", "length_ang": 1.68, "bond_order": 0.7, "charge": -0.92, "hydrogen_bonds_accepted": 0, "angle_from_the_leaving_atom": 90}, {"atoms": "Si4–O6", "group": "OH", "length_ang": 1.67, "bond_order": 0.68, "charge": -0.92, "hydrogen_bonds_accepted": 1, "angle_from_the_leaving_atom": 89}, {"atoms": "Si4–O7", "group": "OH", "length_ang": 1.673, "bond_order": 0.71, "charge": -0.92, "hydrogen_bonds_accepted": 0, "angle_from_the_leaving_atom": 91}, {"atoms": "Si4–F8", "group": "F", "length_ang": 1.7, "bond_order": 0.49, "charge": -0.66, "hydrogen_bonds_accepted": 0, "angle_from_the_leaving_atom": 179}], "other_changing_bonds": [{"atoms": "O3–H22", "length_ang": 1.245, "bond_order": 0.38}, {"atoms": "F9–H21", "length_ang": 1.367, "bond_order": 0.24}, {"atoms": "O10–H21", "length_ang": 1.056, "bond_order": 0.6}, {"atoms": "O10–H22", "length_ang": 1.176, "bond_order": 0.46}]}, "the products' complex"], "barrier_at_25_C_kJ_per_mol": {"ωB97M-V": 56.9, "PBE0-D3(BJ)": 59.0, "r²SCAN-D4": 51.6, "LC-ωPBE-D3(BJ)": 63.8, "ωB97M-V in C-PCM": 55.9}}, "net_reaction": {"about": "That bond's reaction with the neutral reagent, between separate molecules in the continuum with no explicit water, each at 1 mol/L but for water, which is pure. Against eight measured equilibria, ωB97M-V's net reactions are 28 kJ/mol (109%) too favourable for the four in which HF replaces a borate's OH, and 6 (47%) off on average for the rest. Against the NBS tables (Wagman et al., J. Phys. Chem. Ref. Data 11, Suppl. 2, 1982), ωB97M-V in SMD hydrates a lone HF 14 kJ/mol (43%) too weakly, and a water 4 kJ/mol (16%) too strongly, which by itself makes the side with HF too high.", "smiles": "CCO[Si](O)(O)O + F >> CCO + O[Si](O)(O)F", "free_energy_at_25_C_kJ_per_mol": {"ωB97M-V": -43.5, "PBE0-D3(BJ)": -43.2, "r²SCAN-D4": -46.6, "LC-ωPBE-D3(BJ)": -41.9, "CCSD(T)": -43.8, "ωB97M-V in C-PCM": -41.3}, "energy_without_thermal_terms_by_ωB97M-V_kJ_per_mol": -38.3}, "other_saddles_or_held_points": {"about": "These are the structures' own B3LYP-D4 energies, with no thermal terms, above the reactants' complex. None is on the paths above.", "list": [{"between": ["intermediate 1", "an adduct"], "is_a_saddle": true, "energy_kJ_per_mol": 66.3, "changing_bonds_ang": ["O–H 1.45", "F–H 1.37", "O–H 1.06", "O–H 1.21", "O–H 1.06", "O–H 1.21"]}, {"between": ["the reactants' complex", "an adduct"], "is_a_saddle": true, "energy_kJ_per_mol": 76.4, "changing_bonds_ang": ["Si–F 2.31", "O–H 1.39", "F–H 1.03"]}]}, "starts_in_the_search": 8963, "series": ["Si(OH)₃ bound to a precursor's leftover group, in which what changes is the group that leaves", "Si(OH)₃–OC₂H₅ with each etchant"], "structures_ang": {"the separate cluster": ["C -0.822 2.044 0.171", "C 0.317 1.210 0.729", "O 0.790 0.260 -0.245", "Si 0.352 -1.303 -0.353", "O 1.045 -1.758 -1.764", "O -1.268 -1.535 -0.306", "O 0.834 -2.209 0.922", "H -0.507 2.576 -0.740", "H -1.138 2.791 0.916", "H -1.692 1.413 -0.074", "H 1.175 1.848 0.989", "H 0.005 0.683 1.646", "H 0.947 -2.678 -2.051", "H -1.819 -1.079 -0.959", "H 1.781 -2.262 1.120"], "the reactants' complex": ["C 2.120 -1.430 -2.288", "C 1.303 -1.310 -1.015", "O 0.512 -0.104 -1.021", "Si -1.104 -0.049 -1.346", "O -1.932 -1.052 -0.368", "O -1.542 1.512 -1.264", "O -1.447 -0.631 -2.840", "F -1.776 -0.655 2.195", "F -2.538 1.465 2.730", "O 1.438 1.496 1.074", "O -0.948 2.859 0.957", "O 0.791 -0.491 2.895", "H 2.781 -0.558 -2.410", "H 2.745 -2.336 -2.247", "H 1.466 -1.501 -3.172", "H 0.645 -2.185 -0.884", "H 1.959 -1.256 -0.132", "H -1.874 -0.916 0.617", "H -1.339 2.042 -0.438", "H -1.038 -0.196 -3.602", "H -2.208 0.497 2.498", "H 1.202 1.014 0.252", "H 1.283 0.820 1.776", "H -0.057 2.452 1.104", "H -1.523 2.451 1.638", "H 1.235 -1.316 2.648", "H -0.155 -0.623 2.642"], "saddle 1": ["C -0.585 0.960 3.150", "C -1.158 0.482 1.829", "O -0.170 0.589 0.797", "Si -0.572 0.755 -0.824", "O -1.409 2.177 -0.744", "O -1.450 -0.645 -0.999", "O 0.993 0.788 -1.378", "F -0.613 -0.566 -4.664", "F -1.006 0.970 -2.904", "O 3.246 -0.715 -0.797", "O 1.669 -1.389 1.421", "O -0.303 -2.968 0.160", "H -1.338 0.856 3.947", "H 0.299 0.368 3.434", "H -0.289 2.020 3.088", "H -1.481 -0.571 1.907", "H -2.045 1.079 1.560", "H -1.775 2.458 -1.595", "H -1.832 -0.781 -1.878", "H 1.051 0.948 -2.332", "H -0.778 0.080 -3.917", "H 2.478 -0.136 -1.014", "H 3.970 -0.103 -0.592", "H 2.357 -1.272 0.730", "H 1.059 -0.634 1.249", "H 0.438 -2.534 0.639", "H -0.758 -2.215 -0.270"], "intermediate 1": ["C 1.049 -1.044 -2.597", "C 0.374 -1.462 -1.302", "O 0.481 -0.425 -0.330", "Si 0.687 -0.751 1.367", "O -0.783 -1.593 1.438", "O 2.113 -1.598 1.100", "O 0.705 0.912 1.640", "F 0.876 -1.009 3.103", "F -1.062 3.505 -0.828", "O -1.477 1.177 -0.990", "O -3.037 -0.146 0.798", "O 1.554 2.989 0.038", "H 2.125 -0.864 -2.437", "H 0.600 -0.119 -2.993", "H 0.939 -1.833 -3.359", "H 0.831 -2.389 -0.920", "H -0.695 -1.681 -1.483", "H -0.955 -1.973 2.312", "H 2.495 -1.961 1.911", "H 0.806 1.142 2.575", "H -1.267 2.462 -0.882", "H -0.659 0.640 -0.739", "H -2.168 0.839 -0.364", "H -3.274 0.352 1.595", "H -2.255 -0.692 1.062", "H 0.697 3.304 -0.309", "H 1.299 2.217 0.594"], "saddle 2": ["C 0.816 -1.041 2.292", "C 0.230 0.348 2.112", "O -0.304 0.582 0.794", "Si -1.741 -0.204 0.036", "O -0.789 -1.498 -0.458", "O -1.831 1.124 -0.991", "O -2.493 -0.225 1.524", "F -3.141 -0.910 -0.715", "F 3.206 0.211 -0.594", "O 1.382 1.811 -0.420", "O 1.474 -1.109 -2.072", "O 0.268 1.283 -2.902", "H 1.601 -1.239 1.547", "H 1.265 -1.114 3.295", "H 0.046 -1.821 2.205", "H -0.566 0.538 2.844", "H 1.009 1.113 2.257", "H -1.290 -2.169 -0.944", "H -2.600 1.082 -1.579", "H -3.366 -0.640 1.504", "H 2.203 1.154 -0.464", "H 1.066 1.857 -1.353", "H 0.492 1.185 0.162", "H 2.172 -0.674 -1.512", "H 0.729 -1.279 -1.455", "H -0.543 1.228 -2.353", "H 0.702 0.407 -2.759"], "intermediate 2": ["C 0.303 -0.685 3.316", "C -0.484 -0.061 2.182", "O 0.361 0.145 1.030", "Si 0.272 1.593 -0.156", "O 1.341 0.789 -1.150", "O 0.813 2.540 1.103", "O -1.371 1.294 -0.291", "F 0.208 2.901 -1.243", "F 1.444 -1.683 -0.090", "O 0.356 0.012 -3.612", "O -0.149 -2.342 -2.114", "O -2.402 -1.262 -0.845", "H -0.360 -0.842 4.181", "H 0.715 -1.663 3.020", "H 1.134 -0.033 3.628", "H -0.877 0.923 2.466", "H -1.331 -0.696 1.880", "H 1.588 -0.126 -0.885", "H 0.863 3.481 0.882", "H -1.834 1.926 -0.861", "H 0.781 -0.740 0.638", "H 0.755 0.403 -2.800", "H 1.082 -0.033 -4.252", "H 0.472 -2.168 -1.364", "H 0.025 -1.606 -2.740", "H -1.646 -1.692 -1.307", "H -2.059 -0.372 -0.614"], "saddle 3": ["C 0.301 -0.637 2.711", "C -0.605 -0.038 1.649", "O 0.137 0.415 0.515", "Si 0.103 2.397 -0.547", "O 1.176 1.655 -1.535", "O 0.589 2.877 0.963", "O -1.494 2.142 -0.768", "F 0.178 3.891 -1.268", "F 1.328 -0.963 -1.295", "O 2.992 -2.591 -0.070", "O -0.860 -1.836 -2.391", "O -2.691 -0.247 -1.146", "H -0.299 -0.977 3.571", "H 0.851 -1.505 2.313", "H 1.032 0.105 3.070", "H -1.141 0.839 2.039", "H -1.360 -0.773 1.321", "H 1.301 0.673 -1.490", "H 0.705 3.836 1.046", "H -1.865 1.224 -0.808", "H 0.521 -0.322 -0.024", "H 2.358 -1.994 -0.544", "H 2.536 -3.443 -0.018", "H 0.012 -1.522 -2.024", "H -0.822 -1.646 -3.340", "H -2.044 -0.849 -1.597", "H -2.941 -0.711 -0.333"], "the products' complex": ["C 0.639 -2.391 -2.227", "C -0.632 -1.589 -2.034", "O -0.455 -0.677 -0.941", "Si 0.821 -0.528 2.455", "O 0.024 -1.581 1.505", "O -0.126 0.610 3.109", "O 2.169 0.054 1.754", "F 1.339 -1.394 3.713", "F -1.378 2.160 1.585", "O -2.531 0.900 -0.352", "O 0.412 3.331 0.114", "O 1.699 1.029 -0.672", "H 0.882 -2.967 -1.320", "H 1.490 -1.731 -2.459", "H 0.514 -3.099 -3.061", "H -1.485 -2.255 -1.817", "H -0.876 -1.016 -2.945", "H -0.162 -1.307 0.562", "H -0.641 1.239 2.499", "H 2.070 0.434 0.831", "H -3.276 0.399 0.012", "H -1.275 -0.127 -0.798", "H -2.134 1.388 0.427", "H -0.276 2.926 0.714", "H 0.972 3.866 0.696", "H 0.946 0.436 -0.908", "H 1.271 1.892 -0.444"], "saddle 4": ["C 1.068 -0.760 -2.552", "C 0.098 -1.370 -1.556", "O 0.089 -0.618 -0.331", "Si 0.278 -1.363 1.374", "O -1.203 -2.140 1.211", "O 0.315 0.184 2.003", "O 1.712 -2.103 0.932", "F 0.414 -2.044 2.925", "F -0.159 3.127 -1.067", "O -1.513 1.179 -0.585", "O 1.550 2.171 0.612", "O -2.156 1.392 2.050", "H 2.095 -0.777 -2.155", "H 0.797 0.285 -2.771", "H 1.051 -1.326 -3.497", "H 0.371 -2.415 -1.337", "H -0.927 -1.382 -1.966", "H -1.674 -1.945 0.390", "H 0.715 0.895 1.438", "H 2.070 -1.855 0.069", "H -0.959 2.049 -0.814", "H -0.726 0.315 -0.447", "H -1.897 1.320 0.319", "H 0.925 2.607 -0.037", "H 1.812 2.871 1.228", "H -2.843 0.784 2.363", "H -1.302 0.919 2.203"]}, "run_times": ["search by a learned potential (OrbMol-v2) plus a model of solvation (27 atoms): 668 s on 32 vCPUs (AMD EPYC).", "convergence of saddles, with the descents to their ends, by B3LYP-D4 in C-PCM water, in PySCF, 7 runs (27 atoms): 518 to 1,060 s each on 8 vCPUs (AMD EPYC, Intel Xeon).", "relaxation of the lowest candidates by B3LYP-D4 in C-PCM water, in PySCF, 4 runs (27 atoms): 354 to 501 s each on 8 vCPUs (AMD EPYC, Intel Xeon).", "vibrations by B3LYP-D4 in C-PCM water, in PySCF, 9 runs (15 to 27 atoms): 134 to 1,103 s each on 16 vCPUs (AMD EPYC, Intel Xeon).", "def2-TZVPD single points in PySCF, in four functionals in SMD water, and in ωB97M-V also in C-PCM and a vacuum, 15 runs (2 to 27 atoms): 11 to 1,162 s each on 4 vCPUs (AMD EPYC, Intel Xeon).", "search by a learned potential (OrbMol-v2) plus a model of solvation, 2 runs (12 to 15 atoms): 109 to 333 s each on 16 vCPUs (AMD EPYC).", "relaxation of the lowest candidates by B3LYP-D4 in C-PCM water, in PySCF, 5 runs (2 to 15 atoms): 12 to 125 s each on 4 vCPUs (AMD EPYC).", "vibrations by B3LYP-D4 in C-PCM water, in PySCF, 4 runs (2 to 12 atoms): 7 to 189 s each on 4 vCPUs (AMD EPYC).", "search by a learned potential (OrbMol-v2) plus a model of solvation, 3 runs (2 to 9 atoms): 11 to 142 s each on 4 vCPUs (AMD EPYC)."]}